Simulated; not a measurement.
{"formula": "Ca2PtCu3Ge4", "space_group": "P-4m2", "property": "Bader charges", "method": {"name": "r²SCAN, with Bader's analysis of the density", "program": "our DFT code", "known_error": "In our tests on over 100 crystals, our DFT code's and VASP's mean charges of an element differed by 0.01 e in the median, and by about 0.3 e at most, in perchlorates, where our DFT code's match a calculation with all the electrons."}, "notes": ["Sites are numbered by element in the order of the structure's list, and are given only where an element's atoms differ by 0.05 e or more.", "A Bader charge is not an oxidation state: in a salt it's usually smaller, and in an alloy it also counts how the atoms share the space.", "Our own script averages the atoms' charges, and gives any maximum of the density on a bond between two like atoms of a non-metal or metalloid to those atoms.", "Electrons between the atoms, as in an electride, count as an atom's unless the density has a maximum there.", "The values leave out spin–orbit coupling."], "structure": {"cell": {"a": 4.188, "c": 10.069}, "sites": [["Ca", "2g", 0, 0.5, 0.25], ["Pt", "1a", 0, 0, 0], ["Cu", "1b", 0.5, 0.5, 0], ["Cu", "2g", 0, 0.5, 0.6302], ["Ge", "1c", 0.5, 0.5, 0.5], ["Ge", "1d", 0, 0, 0.5], ["Ge", "2g", 0, 0.5, 0.867]], "relaxed_in": "r²SCAN", "starting_structure": "a calculated one from the Alexandria database"}, "values": {"mean_charges_e": {"Ca": 1.42, "Pt": -1.08, "Cu": -0.24, "Ge": -0.26}, "charges_of_unlike_sites_e": {"Cu1": -0.04, "Cu2": -0.35, "Ge1": -0.31, "Ge2": -0.32, "Ge3": -0.19}, "mean_basin_volumes_Å3": {"Ca": 13.6, "Pt": 23.5, "Cu": 15.6, "Ge": 19.8}}, "ground_state": {"method": "r²SCAN", "program": "our DFT code", "energy_above_hull_meV_per_atom": 46, "magnetic_order": "none"}, "run_times": {"this_property": ["Our DFT code, r²SCAN single point with Bader charges (10 atoms, 486 k-points): 41 s on 4 vCPUs (AMD EPYC)."]}}